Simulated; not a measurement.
{"title": "Electromigration barriers: the Si adatom on RhSi(110)", "crystal": {"formula": "RhSi", "structure": "B20", "space group": "P2_13 (198)", "r²SCAN conventional cell's edges in Å, and its angles": [4.683, 4.683, 4.683, 90.0, 90.0, 90.0]}, "face": "An ideal cut, bare and relaxed, with no search for a reconstruction or segregation. It has Si outermost. Of this plane's 6 ideal cuts it's the lowest in r²SCAN, at the exact composition. Those cuts are all between whole layers. A face with only part of its top layer wasn't among them, and can be lower.", "method": "Plane-wave PAW DFT, in a periodic slab of 92 atoms, 8.8 Å thick, with its lowest layers held, about 15 Å of vacuum and a dipole correction, at the perfect crystal's lattice at 0 K, with no spin–orbit coupling or zero-point energy. The learned potential PET-MAD proposed the starting structures, and gives none of the values. Structures and vibrations are r²SCAN's, without spin, with 0.25 eV of Gaussian smearing and k-points about 0.24 Å⁻¹ apart. Energies are single points on an interpolated mesh that is twice as fine, extrapolated from 0.15 eV of smearing to none, each with a search for lower electronic and magnetic states at 0.27 Å⁻¹. PBEsol and RPBE take those structures, scaled to their own volumes of the crystal. The smooth cutoff's middle is 450 eV in r²SCAN and 360 eV in the others. The vibrations of form 2, the saddle of hop 2 and the saddle of hop 6 were run separately, in 26 minutes on an H100, and aren't among its listed runs.", "lab_check": "This method missed its lab check. The main method differed from 11 measured barriers of a metal's own adatom, on faces of Al, Cu, Ir, Rh and W, by 22% on average (9 too high), and gave no value for 1 more. Our limit for passing is 20%. Vacancies, formation energies and compounds' faces are unchecked.", "our_tests": "In r²SCAN, on pure metals, larger slabs moved 47 defects' easiest barriers on average by 5% of their mean size (0.29 eV at most, and 8 by over 10%), their formation energies by 10% (0.22 eV, and 22), and 39 activation energies by 4% (0.28 eV, and 7). Denser k-points moved barriers and activation energies by under 1% on average, and δD's prefactor by up to twofold. Compounds' faces weren't tested so. A search can miss a lower form or route. ", "about": "As this defect travels it carries 1 Si atom with it. A migration barrier is the highest saddle of the lowest route found on which the defect advances without end, over the lowest form that has the same atoms, which needn't lie on that route. How much it carries depends on its number too, so the activation energy adds its formation energy, with atoms taken from or given to the bulk. That is an effective energy at 300 °C, with the chemical potentials that the bulk's single defects set at the exact composition. δD is its number per area in equilibrium, with its vibrations' entropy, times its diffusion coefficient and an atom's volume, on a terrace with no steps or thermal expansion. Neither δD nor the activation energy is given where it forms for under 0.15 eV in this slab, since a face with so cheap a defect wouldn't stay as it was cut. Rates are from classical harmonic transition-state theory, with the forms in equilibrium with each other, and are poor for barriers under about 0.15 eV. All methods use r²SCAN's vibrations of all the free atoms, in which any mode under 0.7 THz counts as that, but for a saddle's unstable one. Diffusion is that of a walk on the listed hops. A hop with no prefactor of its own takes that of r²SCAN's limiting one, and a form with no vibrations of its own takes the entropy of r²SCAN's lowest. The walk's count of parallel paths can be threefold off. The temperatures stand for a working chip, an accelerated test and the hottest step in making its wiring, at zero pressure. The current's force isn't calculated here. Lengths are in Å, volumes in Å³, charges in e and moments in μB. Bader charges are rough, and are left out where the program found their basins unstable.", "search": {"about": "The potential tried the extra atom's hops, alone and in exchange with a neighbour. The defect could have at most two further misplaced atoms or empty sites, within about 5 Å, and no deeper than 1.6 Å. That width left out its displaced neighbours. A second search, from another seed, went on from the first. It sought no saddle over 7 eV. r²SCAN screened the likely hops by single points, and refined the lowest routes by climbing-image elastic bands.", "on the potential": {"forms": 13, "elastic bands": 149}, "in r²SCAN": {"single points": 22, "relaxations": 5, "elastic bands": 8}}, "supercell": [[9.3657, -6.6226, 0.0], [9.3657, 6.6226, 0.0], [0.0, 0.0, 24.0]], "top layers of the clean face, in r²SCAN": {"Si": {"mean Bader charge": 0.57}, "Rh": {"mean Bader charge": -0.74}}, "forms, with energies over each method's lowest": [{"form": 1, "energy, eV": {"r²SCAN": 0.0, "PBEsol": 0.0, "RPBE": 0.0}, "in r²SCAN": {"parts": [{"part": "Si adatom", "height over the top": 0.94, "straight beneath": "no atom", "neighbours": {"Rh": "1 at 2.43, 1 at 2.45", "Si": "1 at 2.46, 1 at 2.54"}, "Bader charge": 0.36}], "structure": {"elements, in order": "Si20Rh20Si25Rh28", "positions": [[10.1055, -4.3576, 6.5], [12.447, -0.6094, 8.1556], [13.3087, -3.3113, 8.765], [10.9673, -4.967, 9.2019], [10.1055, -1.0463, 9.8113], [5.4227, 2.265, 6.5], [17.1299, -0.6094, 8.1556], [8.6259, 3.3113, 8.765], [6.2845, 1.6556, 9.2019], [14.7884, -1.0463, 9.8113], [10.1055, 2.265, 6.5], [3.0813, -0.6094, 8.1556], [13.3087, 3.3113, 8.765], [10.9673, 1.6556, 9.2019], [10.1055, 5.5763, 9.8113], [14.7884, 2.265, 6.5], [7.7642, -0.6094, 8.1556], [8.6259, -3.3113, 8.765], [15.6502, 1.6556, 9.2019], [5.4227, -1.0463, 9.8113], [13.3339, -2.3007, 6.5], [3.056, 1.6556, 7.145], [0.7146, 0.0, 7.5106], [10.9925, -2.6663, 8.1556], [3.9682, 1.0106, 9.8113], [8.6511, 4.3219, 6.5], [7.7389, 1.6556, 7.145], [5.3975, 0.0, 7.5106], [6.3097, 3.9563, 8.1556], [8.6511, 1.0106, 9.8113], [3.9682, -2.3007, 6.5], [12.4217, 1.6556, 7.145], [10.0803, 0.0, 7.5106], [10.9925, 3.9563, 8.1556], [13.3339, 1.0106, 9.8113], [8.6511, -2.3007, 6.5], [7.7389, -4.967, 7.145], [14.7632, 0.0, 7.5106], [6.3097, -2.6663, 8.1556], [8.6511, -5.612, 9.8113], [12.4324, -3.9333, 11.4647], [3.9298, 0.0155, 12.0681], [10.936, -1.6699, 12.5093], [10.0917, -4.4325, 13.2791], [12.3078, -0.6074, 14.7238], [7.7411, 2.6793, 11.4597], [8.6005, 0.0232, 12.0766], [15.6417, -1.6603, 12.4876], [5.4253, 2.1979, 13.3195], [17.131, -0.5846, 14.7017], [8.6949, 3.385, 15.2408], [12.4255, 2.6721, 11.4429], [13.2807, 0.0175, 12.075], [10.9628, 4.9404, 12.4988], [10.1081, 2.1851, 13.2952], [3.0049, -0.6204, 14.6966], [13.3416, 3.395, 15.2516], [7.7362, -3.9473, 11.4464], [17.9815, 0.0172, 12.0699], [6.2653, -1.6728, 12.4995], [14.7966, 2.1959, 13.2968], [7.6573, -0.598, 14.6798], [8.6287, -3.2188, 15.2358], [14.2758, -1.2542, 16.1888], [13.2085, -3.278, 15.296], [12.4173, -1.6518, 10.4401], [10.073, -3.3025, 10.8159], [1.6512, 0.682, 11.4534], [13.3273, -2.3829, 13.0536], [3.0297, 1.6322, 13.8504], [0.6286, -0.0971, 14.0119], [10.9559, -2.6732, 14.6827], [7.7382, 4.9665, 10.4122], [5.3827, 3.3275, 10.8117], [6.3227, 0.6738, 11.4462], [8.6412, 4.255, 12.9981], [7.7061, 1.6584, 13.8381], [5.2753, -0.0961, 14.0125], [6.3691, 4.0768, 14.7406], [3.0479, -1.653, 10.4197], [10.0781, 3.313, 10.8007], [10.9946, 0.6627, 11.4465], [3.9523, -2.3904, 13.0035], [12.4146, 1.6275, 13.8261], [9.9506, -0.0882, 14.0375], [11.0233, 3.9717, 14.6989], [7.7311, -1.6521, 10.4034], [5.3952, -3.3027, 10.7971], [15.6788, 0.6557, 11.4652], [8.5926, -2.3591, 12.9953], [7.7275, -4.9917, 13.8205], [14.6424, -0.1015, 14.0549], [6.3165, -2.6437, 14.7074]]}}}, {"form": 2, "energy, eV": {"r²SCAN": 0.18, "PBEsol": 0.11, "RPBE": 0.21}, "in r²SCAN": {"parts": [{"part": "Si adatom", "height over the top": 0.37, "straight beneath": "no atom", "neighbours": {"Rh": "1 at 2.35, 1 at 2.49, 1 at 2.91, 1 at 2.92", "Si": "1 at 2.42, 1 at 2.55"}}], "its vibrations' entropy over form 1's, in k": 1.2, "its share of these defects at 300 °C": 0.08}}, {"form": 3, "energy, eV": {"r²SCAN": 0.41, "PBEsol": 0.4, "RPBE": 0.39}, "in r²SCAN": {"parts": [{"part": "Si adatom", "height over the top": 0.72, "straight beneath": "Rh, 6.2 down", "neighbours": {"Rh": "1 at 2.42, 1 at 2.54", "Si": "1 at 2.45, 1 at 2.49"}}]}}], "hops, with energies likewise": [{"hop": 1, "from form": 3, "to form": 2, "moves": ["Si goes 1.37 Å"], "saddle, eV": {"r²SCAN": 0.4, "PBEsol": 0.37, "RPBE": 0.38}}, {"hop": 2, "from form": 1, "to form": 2, "moves": ["Si goes 2.27 Å, from off the sites to Si's site", "Si goes 2.26 Å, from Si's site to off the sites"], "saddle, eV": {"r²SCAN": 0.58, "PBEsol": 0.6, "RPBE": 0.59}, "r²SCAN Vineyard prefactor from form 1, THz": 6.5}, {"hop": 3, "from form": 2, "to form": 1, "moves": ["Si goes 3.51 Å, from off the sites to Si's site", "Si goes 2.36 Å, from Si's site to off the sites"], "saddle, eV": {"PBEsol": 0.7, "RPBE": 0.71}, "r²SCAN Vineyard prefactor from form 1, THz": 26.0}, {"hop": 4, "from form": 3, "to form": 1, "moves": ["Si goes 2.39 Å, from off the sites to Si's site", "Si goes 2.34 Å, from Si's site to off the sites"], "saddle, eV": {"r²SCAN": 0.9, "PBEsol": 0.9, "RPBE": 0.83}}, {"hop": 5, "from form": 3, "to form": 1, "moves": ["Si goes 2.44 Å"], "saddle, eV": {"r²SCAN": 0.89, "PBEsol": 0.89, "RPBE": 0.82}, "r²SCAN Vineyard prefactor from form 1, THz": 5.1}, {"hop": 6, "from form": 2, "to form": 1, "moves": ["Si goes 3.1 Å"], "saddle, eV": {"r²SCAN": 1.02, "PBEsol": 1.02, "RPBE": 0.95}, "r²SCAN Vineyard prefactor from form 1, THz": 15.0}], "directions": {"along [001]": {"the hops in one period of r²SCAN's route, each in some orientation and sense": [3, 2], "limiting hop": {"r²SCAN": 3, "PBEsol": 3, "RPBE": 3}, "migration barrier, eV": {"PBEsol": 0.7, "RPBE": 0.71}, "activation energy, with its formation, eV": {"r²SCAN": 1.54, "PBEsol": 1.49, "RPBE": 1.36, "spread": "0.19 eV, or 13% of their mean size"}, "rates": {"r²SCAN unstable mode, i THz": 3.2, "r²SCAN Vineyard prefactor from form 1, in the fixed cell, THz": 26.0, "log10 of the passages over one such saddle each way, per second, over the number of defects in the lowest form": {"100 °C": {"r²SCAN": 2.7, "PBEsol": 4.0, "RPBE": 3.8, "spread": 1.3}, "300 °C": {"r²SCAN": 6.5, "PBEsol": 7.3, "RPBE": 7.2, "spread": 0.8}, "400 °C": {"r²SCAN": 7.5, "PBEsol": 8.2, "RPBE": 8.1, "spread": 0.7}}}, "log10 of the defect's own diffusion coefficient at 300 °C, in cm²/s": {"r²SCAN": -8.3, "PBEsol": -7.7, "RPBE": -7.6}, "log10 of δD, in cm³/s": {"100 °C": {"r²SCAN": -29.6, "PBEsol": -29.0, "RPBE": -27.1, "spread": 2.5}, "300 °C": {"r²SCAN": -22.4, "PBEsol": -22.1, "RPBE": -20.8, "spread": 1.6}, "400 °C": {"r²SCAN": -20.4, "PBEsol": -20.2, "RPBE": -19.1, "spread": 1.3}}, "limiting saddle, in r²SCAN": {"moving atoms": [{"element": "Si", "off the straight line": 0.74, "neighbours": {"Rh": "2 at 2.44", "Si": "1 at 2.52, 1 at 3.00"}, "Bader charge": 0.46}, {"element": "Si", "off the straight line": 0.11, "neighbours": {"Rh": "1 at 2.44, 1 at 2.45, 1 at 2.54, 1 at 2.57", "Si": "1 at 2.52, 1 at 2.73, 1 at 2.93"}, "Bader charge": 0.41}], "structure": {"elements, in order": "Si20Rh20Si25Rh28", "positions": [[10.1055, -4.3576, 6.5], [12.447, -0.6094, 8.1556], [13.3087, -3.3113, 8.765], [10.9673, -4.967, 9.2019], [10.1055, -1.0463, 9.8113], [5.4227, 2.265, 6.5], [17.1299, -0.6094, 8.1556], [8.6259, 3.3113, 8.765], [6.2845, 1.6556, 9.2019], [14.7884, -1.0463, 9.8113], [10.1055, 2.265, 6.5], [3.0813, -0.6094, 8.1556], [13.3087, 3.3113, 8.765], [10.9673, 1.6556, 9.2019], [10.1055, 5.5763, 9.8113], [14.7884, 2.265, 6.5], [7.7642, -0.6094, 8.1556], [8.6259, -3.3113, 8.765], [15.6502, 1.6556, 9.2019], [5.4227, -1.0463, 9.8113], [13.3339, -2.3007, 6.5], [3.056, 1.6556, 7.145], [0.7146, 0.0, 7.5106], [10.9925, -2.6663, 8.1556], [3.9682, 1.0106, 9.8113], [8.6511, 4.3219, 6.5], [7.7389, 1.6556, 7.145], [5.3975, 0.0, 7.5106], [6.3097, 3.9563, 8.1556], [8.6511, 1.0106, 9.8113], [3.9682, -2.3007, 6.5], [12.4217, 1.6556, 7.145], [10.0803, 0.0, 7.5106], [10.9925, 3.9563, 8.1556], [13.3339, 1.0106, 9.8113], [8.6511, -2.3007, 6.5], [7.7389, -4.967, 7.145], [14.7632, 0.0, 7.5106], [6.3097, -2.6663, 8.1556], [8.6511, -5.612, 9.8113], [12.4124, -3.9399, 11.4456], [3.9289, 0.0168, 12.0792], [10.9469, -1.6671, 12.5042], [10.0978, -4.4303, 13.3054], [12.3457, -0.5965, 14.6788], [7.749, 2.7014, 11.4334], [8.617, -0.0075, 12.0544], [15.6306, -1.6694, 12.493], [5.387, 2.2068, 13.2432], [17.0229, -0.6075, 14.6566], [8.7505, 3.386, 15.3355], [12.4353, 2.6797, 11.4683], [13.2827, 0.0235, 12.0726], [10.952, 4.9482, 12.5164], [10.1237, 2.2129, 13.2839], [2.9954, -0.5867, 14.6962], [13.3543, 3.4042, 15.2489], [7.7387, -3.9469, 11.4541], [17.9733, 0.0287, 12.0782], [6.2684, -1.6595, 12.5151], [14.7832, 2.1916, 13.3152], [7.6681, -0.6123, 14.7066], [8.6523, -3.2155, 15.2506], [16.1851, -4.6943, 16.0534], [13.3065, -3.2315, 15.2466], [12.4161, -1.6531, 10.4125], [10.0711, -3.3019, 10.7989], [1.637, 0.6649, 11.4452], [13.3005, -2.3718, 13.0113], [3.0254, 1.6458, 13.8241], [0.5998, -0.0864, 14.021], [10.997, -2.6279, 14.7062], [7.7395, 4.9709, 10.434], [5.3954, 3.3173, 10.81], [6.3307, 0.6676, 11.4522], [8.6153, 4.2471, 13.0602], [7.7074, 1.6488, 13.8013], [5.295, -0.0457, 14.0563], [6.3077, 3.9418, 14.7573], [3.0526, -1.6542, 10.4244], [10.0832, 3.3188, 10.8244], [11.0034, 0.6642, 11.4469], [3.9685, -2.3476, 13.0102], [12.4086, 1.6442, 13.8258], [9.9376, -0.0763, 14.0168], [11.0389, 3.9939, 14.7102], [7.7283, -1.6566, 10.4213], [5.3887, -3.3049, 10.8012], [15.6808, 0.6673, 11.4445], [8.6324, -2.3775, 13.0039], [7.7108, -4.9807, 13.8252], [14.654, -0.1061, 14.009], [6.3309, -2.6324, 14.7075]]}}}, "across [001]": {"the hops in one period of r²SCAN's route, each in some orientation and sense": [5, 3, 1], "limiting hop": {"r²SCAN": 5, "PBEsol": 5, "RPBE": 5}, "migration barrier, eV": {"r²SCAN": 0.89, "PBEsol": 0.89, "RPBE": 0.82, "spread": "0.07 eV, or 8% of their mean size"}, "activation energy, with its formation, eV": {"r²SCAN": 1.64, "PBEsol": 1.69, "RPBE": 1.47, "spread": "0.22 eV, or 14% of their mean size"}, "rates": {"r²SCAN unstable mode, i THz": 4.0, "r²SCAN Vineyard prefactor from form 1, in the fixed cell, THz": 5.1, "log10 of the passages over one such saddle each way, per second, over the number of defects in the lowest form": {"100 °C": {"r²SCAN": 0.7, "PBEsol": 0.6, "RPBE": 1.6, "spread": 1.0}, "300 °C": {"r²SCAN": 4.9, "PBEsol": 4.9, "RPBE": 5.5, "spread": 0.6}, "400 °C": {"r²SCAN": 6.0, "PBEsol": 6.0, "RPBE": 6.6, "spread": 0.6}}}, "log10 of the defect's own diffusion coefficient at 300 °C, in cm²/s": {"r²SCAN": -9.4, "PBEsol": -9.6, "RPBE": -8.8}, "log10 of δD, in cm³/s": {"100 °C": {"r²SCAN": -31.3, "PBEsol": -31.9, "RPBE": -29.0, "spread": 2.9}, "300 °C": {"r²SCAN": -23.5, "PBEsol": -23.9, "RPBE": -22.0, "spread": 1.9}, "400 °C": {"r²SCAN": -21.3, "PBEsol": -21.7, "RPBE": -20.0, "spread": 1.7}}, "limiting saddle, in r²SCAN": {"moving atoms": [{"element": "Si", "off the straight line": 0.14, "neighbours": {"Rh": "1 at 2.33, 1 at 3.19", "Si": "1 at 2.37"}, "Bader charge": 0.5}], "structure": {"elements, in order": "Si20Rh20Si25Rh28", "positions": [[10.1055, -4.3576, 6.5], [12.447, -0.6094, 8.1556], [13.3087, -3.3113, 8.765], [10.9673, -4.967, 9.2019], [10.1055, -1.0463, 9.8113], [5.4227, 2.265, 6.5], [17.1299, -0.6094, 8.1556], [8.6259, 3.3113, 8.765], [6.2845, 1.6556, 9.2019], [14.7884, -1.0463, 9.8113], [10.1055, 2.265, 6.5], [3.0813, -0.6094, 8.1556], [13.3087, 3.3113, 8.765], [10.9673, 1.6556, 9.2019], [10.1055, 5.5763, 9.8113], [14.7884, 2.265, 6.5], [7.7642, -0.6094, 8.1556], [8.6259, -3.3113, 8.765], [15.6502, 1.6556, 9.2019], [5.4227, -1.0463, 9.8113], [13.3339, -2.3007, 6.5], [3.056, 1.6556, 7.145], [0.7146, 0.0, 7.5106], [10.9925, -2.6663, 8.1556], [3.9682, 1.0106, 9.8113], [8.6511, 4.3219, 6.5], [7.7389, 1.6556, 7.145], [5.3975, 0.0, 7.5106], [6.3097, 3.9563, 8.1556], [8.6511, 1.0106, 9.8113], [3.9682, -2.3007, 6.5], [12.4217, 1.6556, 7.145], [10.0803, 0.0, 7.5106], [10.9925, 3.9563, 8.1556], [13.3339, 1.0106, 9.8113], [8.6511, -2.3007, 6.5], [7.7389, -4.967, 7.145], [14.7632, 0.0, 7.5106], [6.3097, -2.6663, 8.1556], [8.6511, -5.612, 9.8113], [12.4249, -3.9441, 11.4568], [3.9188, 0.0321, 12.0655], [10.9649, -1.682, 12.513], [10.1107, -4.4235, 13.3051], [12.3646, -0.6077, 14.689], [13.3487, -3.2478, 15.2823], [7.7412, 2.6821, 11.4473], [8.625, 0.0172, 12.0663], [15.6327, -1.6637, 12.506], [5.446, 2.2311, 13.257], [17.0097, -0.5858, 14.6804], [8.6347, 3.4016, 15.2467], [12.4335, 2.684, 11.4725], [13.2906, 0.022, 12.0713], [10.9286, 4.9477, 12.5089], [10.0964, 2.1868, 13.272], [2.8786, -0.6528, 14.6496], [13.3331, 3.3857, 15.2727], [7.7432, -3.9434, 11.4596], [17.963, 0.0248, 12.0683], [6.2857, -1.6872, 12.4873], [14.784, 2.2099, 13.3206], [7.7259, -0.5904, 14.6729], [8.6608, -3.214, 15.2531], [4.5176, 0.0514, 16.2102], [12.417, -1.6521, 10.4257], [10.079, -3.3062, 10.8115], [1.6361, 0.6692, 11.4523], [13.3185, -2.3902, 13.0242], [3.0482, 1.6234, 13.8543], [0.5702, -0.074, 14.0286], [11.021, -2.6508, 14.7143], [7.7323, 4.9676, 10.4111], [5.3943, 3.3204, 10.8063], [6.3332, 0.6525, 11.4505], [8.6142, 4.2651, 13.006], [7.7299, 1.6445, 13.8032], [5.3057, -0.0434, 14.0182], [6.3288, 3.9901, 14.7121], [3.0483, -1.6517, 10.4394], [10.0767, 3.3158, 10.8137], [11.0073, 0.6699, 11.4439], [3.9516, -2.3379, 13.0448], [12.4002, 1.6526, 13.826], [9.9879, -0.0919, 14.019], [10.967, 3.9348, 14.7037], [7.7431, -1.6614, 10.4117], [5.3788, -3.2994, 10.8186], [15.6864, 0.6749, 11.4436], [8.6362, -2.3645, 13.01], [7.7042, -4.9563, 13.8329], [14.6383, -0.0825, 14.0138], [6.3252, -2.5674, 14.7257]]}}}}, "for reference, copper's adatom on (111), calculated alike": {"migration barrier, eV": {"r²SCAN": 0.05, "PBEsol": 0.05, "RPBE": 0.05}, "activation energy, with its formation, eV": {"r²SCAN": 0.94, "PBEsol": 0.99}}, "run_times": ["r²SCAN relaxation of the crystal, and its stresses in each functional, in the DFT code (8 atoms): 77 s on 16 vCPUs (AMD EPYC).", "r²SCAN relaxation of the clean face in the DFT code (23 atoms): 25 s on 16 vCPUs (AMD EPYC).", "r²SCAN relaxation, 6 runs (92 to 93 atoms): 11 to 27 s each on one H100.", "r²SCAN single point, with a search for lower electronic states, in the DFT code, 10 runs (92 to 93 atoms): 24 to 34 s each on one H100.", "PBEsol single point, with a search for lower electronic states, in the DFT code, 10 runs (92 to 93 atoms): 14 to 29 s each on one H100.", "RPBE single point, with a search for lower electronic states, in the DFT code, 10 runs (92 to 93 atoms): 16 to 29 s each on one H100.", "r²SCAN vibrations in the DFT code (92 atoms): 122 s on one H100.", "search for forms and paths on a learned potential (93 atoms): 1,410 s on 16 vCPUs (AMD EPYC).", "r²SCAN single points on proposed structures in the DFT code, 5 runs (93 atoms): 12 to 20 s each on one H100.", "r²SCAN climbing-image elastic band in the DFT code, 8 runs (93 atoms): 32 to 43 s each on one H100.", "r²SCAN vibrations, for some of the atoms, in the DFT code, 11 runs (93 atoms): 119 to 141 s each on one H100.", "r²SCAN vibrations, for some of the atoms, in the DFT code (93 atoms): 9,377 s on 16 vCPUs (Intel Xeon).", "search for forms and paths on a learned potential (93 atoms): 1,351 s on 32 vCPUs (AMD EPYC)."]}